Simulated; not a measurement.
{"property": "migration barrier of a dopant or an impurity", "host": "ZrN", "host_structure": "rock-salt", "guest": "V", "defect": "V on a site of Zr, paired with a vacancy of Zr", "definition": "The highest point of the lowest path that was found on which the guest can travel without end in at least one direction, counted from the defect's lowest form (a form is a relaxed local minimum). As for diffusion in equilibrium, the path needn't pass through that form, though a guest that starts there has to get out of it first. Only paths on which the vacancy stays within 4.6 Å of the guest's site count, so the path has any way that the vacancy needs round the guest as well as their exchange. At most one host atom may be on a site of another element, and it has to stay near the guest. It leaves out the energy to form the vacancy.", "method": "Plane-wave PAW DFT in our DFT code, on the host's r²SCAN lattice, with the supercell fixed and all atoms free. Forms were relaxed from many starts and joined by climbing-image elastic bands, in r²SCAN at 420 eV, in 128 sites with 2×2×2 k-points. In all it took 9 relaxations and 9 bands in r²SCAN. r²SCAN's barrier is from single points on the deciding structures, at 520 eV with 4×4×4 k-points. The moments were free, from one start in which none was reversed. There is no zero-point, thermal, spin–orbit or added dispersion term.", "known_errors": "r²SCAN missed 10 measured activation energies of solutes in Cu and Al by 0.23 eV on average (at worst 0.56 too low). No other host was checked. The search can miss a lower form or path. A second one, with other random starts and twice the effort, moved 3 of 97 barriers by over 0.1 eV. VASP, on the same structures, came within 0.02 eV of 18 r²SCAN barriers of closed-shell defects in hosts with a gap, on average, and 0.11 at worst.", "doubts": ["Some of these results are doubtful; see the notes after them."], "migration_barrier_eV": {"r2SCAN": 3.9}, "r2SCAN_barrier_is_for_travel": "in all three dimensions", "highest_hop_in_which_the_guest_moves": {"top_over_the_lowest_form_eV": {"r2SCAN": 3.16}, "top_over_its_own_lower_end_in_r2SCAN_as_relaxed_eV": 2.88}, "directions": {"about": "These are r²SCAN's as relaxed, and those by extent count from form A. Directions and planes are in the conventional cell, and stand for their equivalents, which together may span more dimensions than one path does. All but the lowest had a lighter search, and so are upper bounds.", "r2SCAN_barriers_by_extent_of_travel_eV": {"in all three dimensions": 3.9}}, "path": {"about": "Structures and energies here are r²SCAN's as relaxed, before the final single points, and energies count from form A. A letter stands for all of a form's copies by symmetry, and a hop may be taken either way. Up to five of the lowest forms are listed, with those on the path. Other atoms than those named may lie well off their sites.", "forms": {"A": {"r2SCAN_energy_eV": 0.0, "is": "V on a site of Zr, with a site of Zr empty 4.6 Å from its own. Nearest to the guest are 6 N at 2.19 to 2.27 Å."}, "B": {"r2SCAN_energy_eV": 0.33, "is": "V on a site of Zr, with a site of Zr empty 3.2 Å from its own. Nearest to the guest are 6 N at 2.24 to 2.31 Å."}}, "hops": [{"hop": 1, "between": ["B", "B"], "largest_moves": "Zr by 3.0 Å", "r2SCAN_energies_along_it_eV": [0.33, 0.93, 2.6, 3.82, 3.9, 3.82, 2.6, 0.93, 0.33], "is_the_highest": true}, {"hop": 2, "between": ["B", "B"], "largest_moves": "V by 3.1 Å", "r2SCAN_energies_along_it_eV": [0.33, 0.71, 1.6, 2.59, 3.21, 2.59, 1.6, 0.71, 0.33]}], "a_sequence_of_hops_that_repeats": [1, 2], "at_the_highest_saddle": "Nearest to the guest are 3 N at 2.04 to 2.12 Å and 2 N at 2.38 Å.", "r2SCAN_top_of_the_lowest_path_found_that_passes_through_A_as_relaxed_eV": 4.62}, "r2SCAN_as_relaxed_by_sites_in_the_supercell_eV": {"128": 3.9}, "structures": {"about": "The cells are the host's r²SCAN ones. The atoms are those within 4.5 Å of the guest, in Å from it, as r²SCAN relaxed them. The saddle needn't lie beside the lowest form.", "space_group": "Fm-3m (225)", "conventional_cell_ang": [[4.586, 0.0, 0.0], [0.0, 4.586, 0.0], [0.0, 0.0, 4.586]], "supercell_ang": [[0.0, 9.172, 9.172], [9.172, 0.0, 9.172], [9.172, 9.172, 0.0]], "lowest_form": ["V 0.00 0.00 0.00", "N 0.00 0.00 2.19", "N 0.00 0.00 -2.24", "N -2.27 0.00 0.05", "N 0.00 -2.27 0.05", "N 0.00 2.27 0.05", "N 2.27 0.00 0.05", "Zr -2.27 0.00 -2.23", "Zr 0.00 -2.27 -2.23", "Zr 0.00 2.27 -2.23", "Zr 2.27 0.00 -2.23", "Zr -2.26 2.27 0.04", "Zr 2.27 -2.27 0.04", "Zr -2.27 -2.27 0.04", "Zr 2.27 2.27 0.04", "Zr -2.22 0.00 2.36", "Zr 0.00 -2.22 2.36", "Zr 0.00 2.22 2.36", "Zr 2.22 0.00 2.36", "N -2.29 -2.29 -2.25", "N -2.29 2.29 -2.25", "N 2.29 -2.29 -2.25", "N 2.29 2.29 -2.25", "N -2.29 -2.29 2.33", "N -2.29 2.29 2.33", "N 2.29 -2.29 2.33", "N 2.29 2.29 2.33"], "highest_saddle": ["V 0.00 0.00 0.00", "N 0.19 -2.02 0.19", "N 0.17 0.33 -2.09", "N -2.09 0.33 0.17", "N 2.34 0.34 0.27", "N 0.27 0.34 2.34", "Zr 1.23 2.00 1.23", "N -0.05 2.83 -0.05", "Zr 0.18 -1.97 -2.11", "Zr -2.11 -1.97 0.18", "Zr -2.10 0.32 -2.10", "Zr 2.47 -1.96 0.19", "Zr 0.19 -1.96 2.47", "Zr 2.43 0.39 -2.04", "Zr -2.04 0.39 2.43", "Zr 0.20 2.63 -2.15", "Zr -2.15 2.63 0.20", "N -2.12 -1.99 -2.12", "Zr 2.62 0.16 2.62", "N 2.46 -1.94 -2.10", "N -2.10 -1.94 2.46", "N -2.12 2.62 -2.12", "N 2.48 -2.03 2.48", "N 2.46 2.62 -2.18", "N -2.18 2.62 2.46", "Zr 0.19 -4.26 0.19", "Zr 0.19 0.32 -4.40", "Zr -4.40 0.32 0.19"]}, "notes_on_the_results": {"doubts": ["The lowest form has the vacancy as far from the guest as the definition allows, so they may repel, and be kept together only by the definition. r²SCAN's barrier counts from a separation of 4.6 Å, and leaves out any work to bring the vacancy there."]}, "warnings_in_any_run_including_those_set_aside": {"cutoff_below_recommended": "The cutoff of 420 eV is below the recommended 500 eV.", "neb_electronic_states": "The barrier may be based on energies from two different electronic states.", "neb_end_point": "The last end point has a residual force of 0.0564 eV/Å, so the barrier from this end point is underestimated.", "changed_spin": "The magnetic moment of an atom or the cell changed by 1.1 Bohr magnetons between two SCF runs.", "cancelled_moments": "The cell lost its initial net magnetic moment because other atoms' moments oppose the ones you set.", "changed_orbitals": "An atom's p, d or f electrons moved to other orbitals or atoms between two SCF runs."}, "run_times": ["a stretch of the search, which is many r²SCAN relaxations and elastic bands, in our DFT code, 3 runs (127 atoms): 2,065 to 6,478 s each on 32 vCPUs (AMD EPYC).", "r²SCAN single point, at the higher cutoff and on the finer mesh, in our DFT code, 3 runs (127 atoms): 652 to 692 s each on 16 vCPUs (AMD EPYC).", "r²SCAN single point, at the higher cutoff and on the finer mesh, in our DFT code, 2 runs (127 atoms): 437 to 528 s each on 32 vCPUs (AMD EPYC)."]}